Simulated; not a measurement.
{"formula": "Lu2(CN2)3", "space_group": "R-3c", "property": "core-level shift in X-ray photoemission", "of": {"line": "Lu 4d", "reference": "lutetium, in space group 194"}, "method": {"name": "r²SCAN without spin–orbit coupling, with a core electron taken out of one atom in a supercell of 88 atoms, and the valence electrons relaxed (ΔSCF). Our own script subtracts the reference crystal's result", "program": "VASP 6.6.1, with our DFT code and pydefect 0.10.1 for a charged supercell's images", "known_error": "We have set no line of Lu against a measurement, and it may miss by more than other elements' did. In our tests on 31 lines of mostly covalent crystals with a gap and no oxygen or halogen, it missed the measured shifts by 0.3 eV on average, usually too high, and by about 0.9 in diamond, AlN and ZnS, while in ionic oxides most shifts were about 1 eV too high."}, "notes": ["The hole leaves the supercell charged. The screening part includes a correction of +0.53 eV for its periodic images, with the electrons' permittivity of 2.9 to 5.1 that our DFT code gives in r²SCAN.", "Counted from the valence band's top, as the known error's measurements of such crystals are too, a shift tells as much of that top as of the atom's charge. Counted from the Fermi level, as most spectra are, the line would lie higher by up to that top's real distance from the conduction band. The top is r²SCAN's, whose error differs between kinds of state, so a small shift between two crystals with unlike tops may be the functional's.", "The f states of Lu are treated as ordinary bands, without spin–orbit coupling or a correction for their correlation. If they lie at the valence band's top, the energy, which is counted from there, is less sure than usual.", "A positive shift is a higher binding energy than the reference's. The initial-state part is from the level's depth in the ground state, and the screening part is positive where the hole is screened less well than in the reference. Satellites, vibrations and surfaces are left out.", "The level's depth is from the crystal's own cell, and the screening part from two runs of the supercell with the same settings, with the hole and without. There the hole's atom is a species of its own, and the others may have softer PAW files.", "The reference was calculated at its structure as relaxed in r²SCAN.", "The remaining notes are on the crystal's structure and ground state.", "The gap in r²SCAN is typically 20 to 30% too narrow, by our tests."], "values": {"binding_energy_shift_eV": -0.51, "initial_state_part_eV": -2.47, "screening_part_eV": 1.96, "counted_from": "the valence band's top", "reference_counted_from": "the Fermi level"}, "structure": {"cell": {"a": 6.269, "c": 29.46}, "sites": [["Lu", "12c", 0, 0, 0.1641], ["C", "18e", 0.2965, 0, 0.25], ["N", "36f", 0.0042, 0.4099, 0.9559]], "relaxed_in": "r²SCAN", "starting_structure": "a measured one from the Crystallography Open Database"}, "ground_state": {"method": "r²SCAN", "program": "our DFT code", "energy_above_hull_meV_per_atom": 0, "magnetic_order": "none"}, "notes_on_the_results": {"notes": ["Only the shift is given, since we have no measured line of the reference to set a scale."]}, "run_times": {"this_property": ["Our DFT code, r²SCAN DFPT permittivity and Born charges with their ground state (22 atoms, 32 k-points, further k-points of its own for the field's response): 23 s on 16 vCPUs (AMD EPYC).", "pydefect, image-charge correction: 2 s on 4 vCPUs (Intel Xeon).", "Its runs, timed or not, include those on its reference."]}}